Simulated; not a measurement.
{"formula": "Y2CoAl4Ge2", "space_group": "I4/mmm", "property": "optical response and colour of a metal", "method": {"name": "r²SCAN", "program": "dft", "known_error": "In our tests on 21 metals, its reflectance near 633 nm missed the measured one by 4 percentage points in the median, but by 19 to 28 in copper, TiN and AuAl₂, and in an earlier test by 38 in VN."}, "notes": ["The spectrum is that of independent particles, without local fields or spin–orbit coupling. The free electrons' damping isn't calculated, but taken as 0.1 eV. The transitions between bands are smeared by 0.1 eV, and their lifetimes, which would smooth peaks and dips, are left out.", "A reflectance is a flat surface's at normal incidence, and the colour is that of its mirror reflection in daylight. They and ε are means over polarisations. The film is free-standing and has that mean ε, and the sunlight is AM1.5G. The sphere is far smaller than the wavelength, and a value for a range is a mean over photon energy. The dip is the lowest clear local minimum from 390 to 750 nm, and its place is only rough.", "The lowest plasmon is taken as the first energy at which ε₁ rises through zero with an ε₂ under 2, or under 5 if that zero is sharp. The strongest peak of energy loss can lie far higher. Over 8 eV ε₁ often grazes zero, so the plasmon can be many eV wide, and another zero could have counted. Its energy hasn't been tested against measurement."], "structure": {"cell": {"a": 4.114, "c": 19.446}, "sites": [["Y", "4e", 0, 0, 0.1841], ["Co", "2a", 0, 0, 0], ["Al", "8g", 0, 0.5, 0.0653], ["Ge", "4e", 0, 0, 0.3374]], "relaxed_in": "r²SCAN", "starting_structure": "a calculated one, made by putting other elements into a structure from the Materials Project or the Crystallography Open Database and relaxing it with the learned potential PET-OMat"}, "values": {"unscreened_plasma_energy_of_free_electrons_eV": 3.06, "least_unscreened_plasma_energy_over_polarisations_eV": 1.56, "polarisation_of_plasmon_and_onset": "across c", "lowest_plasmon_eV": 15.88, "interband_onset_eV": null, "reflectance_percent": {"450 nm": 44, "550 nm": 43, "633 nm": 47, "650 nm": 47}, "permittivity_at_633_nm": {"ε1": 7.9, "ε2": 19}, "dip_in_reflectance": {"wavelength_nm": 530, "reflectance_percent": 43}, "interband_ε2": {"0.5 eV": 17, "0.75 eV": 16, "1 eV": 21, "1.25 eV": 21, "1.5 eV": 21, "2 eV": 19, "3 eV": 17, "5 eV": 12}, "colour_CIELAB": {"L*": 72, "a*": 4, "b*": 0, "C*": 4}, "sunlight_absorbed_by_an_opaque_piece_percent": 51, "daylight_through_a_10_nm_film_percent": 28, "width_of_hyperbolic_range_eV": 0.16, "absorption_of_a_small_sphere_in_water_um2_per_um3": {"400 to 700 nm": 11, "700 to 1350 nm": 5.3}, "mean_interband_ε2_from_800_to_2500_nm": 19}, "ground_state": {"method": "r²SCAN", "program": "dft", "energy_above_hull_meV_per_atom": 0, "magnetic_order": "none"}, "notes_on_the_results": {"notes": ["The free electrons' plasma energy is 3.06 eV (3.6 across c and 1.6 along c). The plasmon is given for light polarised across c, where the crystal conducts best. That polarisation's ε₁ first rises through zero at 0.79 eV, but with an ε₂ of 19 that is too damped to count as a plasmon. The lowest zero that is sharp, or has little loss, is the plasmon at 15.88 eV.", "Up to 8 eV, the mean ε₂ of the transitions between bands has local peaks of 23 at 1.4 eV and 18 at 3.2 eV. For light polarised across c, the ε₂ of the transitions between bands is already over 1 at 0.3 eV, the lowest energy that is looked at, so no onset is given. A clear window, in which it stays under 1 just above the plasmon, is looked for only where the plasmon lies under 5 eV.", "At 633 nm, depending on the polarisation, it reflects 44% across c and 54% along c, a contrast of 9 points by the unrounded values.", "The absorption of a small sphere of it in water has no strong, clear peak between 0.5 and 5 eV, but rises to 45 μm² per μm³ by 5 eV. The sphere's plasmon needs ε₁ near −3.5 and a small ε₂.", "From 0.40 eV to 0.56 eV the crystal is hyperbolic: ε₁ is negative for one polarisation and positive for another, and in both larger in size than ε₂. The loss matters least at 0.44 eV, where ε is −55 + 40i across c and 19 + 14i along c. Its lower end is set by the positive ε₁, and just beyond it ε is 16 + 17i along c. Its upper end is set by the negative ε₁, and just beyond it ε is −24 + 25i across c."]}, "run_times": {"this_property": ["r²SCAN single point with independent-particle optics (9 atoms, 512 k-points, 64 empty bands, k·p interpolation between the k-points): 16 min on 4 vCPUs (Intel Xeon)."]}}